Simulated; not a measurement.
{"formula": "Ba2SrIr3O12", "space_group": "Cm", "property": "magnetic ground state among collinear orders", "method": {"name": "r²SCAN", "program": "The DFT code, and the DFT code for spin–orbit coupling, in r²SCAN's locally collinear form", "known_error": "On oxides and halides that come out as metals without a U in our tests, it told rightly whether a magnet has a net moment or is an antiferromagnet in 25 of 44, and gave moments to 32 of 38 that have no magnetic order. Its competing phases and elements may have used any of our builds. Put on one zero, their energies agreed within 0.13 meV per atom in nine of ten, but about one magnetic run in fifty ended in another state."}, "notes": ["The moments are spins alone, and a site's is that within a sphere whose radius is about 0.4 of its atom's shortest bond. That holds only a third to three quarters of a 4d or 5d ion's spin.", "A label such as Ir1 counts that element's sites, in the structure's order.", "The values with spin–orbit coupling rest on a further run, with no atom moved and the spins started along c. All the others leave it out.", "The crystal's structure is within 0.1 Å of space group C2/m.", "Without a U, r²SCAN can turn an insulating oxide or halide with moments into a metal.", "The magnetic orders were compared without spin–orbit coupling, which is strong on Ir, and can change which is lowest.", "r²SCAN can give a metal moments that are too large, or that the real one lacks, and can choose the wrong order."], "caution": "Some of these results are doubtful; see the notes after them.", "structure": {"cell": {"a": 12.23, "b": 7.218, "c": 6.731, "beta": 123.08}, "sites": [["Ba", "2a", 0, 0, 0], ["Ba", "2a", 0.2471, 0, 0.8291], ["Sr", "2a", 0.6228, 0, 0.4138], ["Ir", "2a", 0.6236, 0, 0.9153], ["Ir", "4b", 0.3735, 0.25, 0.4165], ["O", "2a", 0.2987, 0, 0.3315], ["O", "2a", 0.4797, 0, 0.9218], ["O", "2a", 0.7677, 0, 0.9101], ["O", "2a", 0.9485, 0, 0.5018], ["O", "4b", 0.0567, 0.3044, 0.6739], ["O", "4b", 0.1892, 0.305, 0.1595], ["O", "4b", 0.3195, 0.2752, 0.6261], ["O", "4b", 0.425, 0.2269, 0.2033]], "relaxed_in": "r²SCAN", "starting_structure": "a calculated one from the Alexandria database"}, "values": {"magnetic_order": "antiferromagnetic", "kind_of_order_is_decided_in_this_method": false, "net_moment_μB_per_formula_unit": 0.0, "site_moments_μB": {"Ir1": [0.15, -0.15], "Ir2": [0.47, -0.47], "O5": [0.03, -0.03], "O6": [0.05, -0.05], "O1": [0.07, -0.07], "O4": [0.05, -0.05], "O8": [0.29, -0.29], "O7": [0.29, -0.29], "O3": [0.16, -0.16], "O2": [0.2, -0.2]}, "with_spin_orbit": {"sizes_of_spin_moments_μB": {"Ir": {"from": 0.2, "to": 0.47}, "O": {"from": 0.01, "to": 0.26}}}, "without_it_on_the_same_k_points": {"sizes_of_spin_moments_μB": {"Ir": {"from": 0.16, "to": 0.48}, "O": {"from": 0.03, "to": 0.29}}}, "list_of_orders": [{"order": "parallel spins", "energy_meV_per_magnetic_atom": 0}, {"order": "spins opposed in none of the Ir–Ir pairs at 3.63 Å, all at 5.89 Å and none at 6.29 Å", "energy_meV_per_magnetic_atom": 11.2}, {"order": "spins opposed in 1/3 of the Ir–Ir pairs at 3.63 Å, 1/6 at 5.89 Å and 2/3 at 6.29 Å", "energy_meV_per_magnetic_atom": 18.1}, {"order": "spins opposed in 1/3 of the Ir–Ir pairs at 3.63 Å, 1/3 at 5.89 Å and 2/3 at 6.29 Å", "energy_meV_per_magnetic_atom": 19.8}]}, "ground_state": {"method": "r²SCAN", "program": "The DFT code, and the DFT code for spin–orbit coupling, in r²SCAN's locally collinear form", "energy_above_hull_meV_per_atom": 34}, "notes_on_the_results": {"notes": ["By their coarse meshes of k-points, the list's energies can be several meV off.", "The crystal's relaxation began in space group R-3m with 18 atoms in the primitive cell, and didn't keep that symmetry.", "The magnetic order is undecided, since a start with parallel spins from this structure ends lower. The values are for the lowest order that the search found. Spins are parallel out to 6.11 Å, and opposed in all of the Ir2–Ir2 pairs at 6.15 Å and in all at 6.73 Å. The spins form alternating (001) layers, 5.6 Å apart.", "This is the lowest state, but for one that is told of below, found from eight collinear starts. The list's distances and energies, per magnetic atom, are from rougher runs with fewer k-points, on the structure relaxed from parallel spins. The order that ends lowest has none at 3.63 Å, none at 5.89 Å and all at 6.29 Å opposed. With the two compared states relaxed and with the full k-points, this state lies 135 meV per magnetic atom below parallel spins. The list leaves out further states, from +40 up. The atoms that count as magnetic here are 2/3 of the Ir.", "This order ends lower than any in the list, after a relaxation that strains the crystal by up to 4.3% and shifts atoms by up to 0.68 Å.", "A start with parallel spins that is relaxed from this order's structure ends 13.2 meV per magnetic atom below it, whether or not its spins stayed parallel, which leaves the order in doubt. So the larger difference holds a change of structure, and isn't only a coupling of the spins.", "Spin–orbit coupling takes the ground state's density of states at the Fermi level from 0.35 to 0.25 per eV per atom. The states vary steeply with energy near the Fermi level, so their average can be far from the density at that level itself.", "With the coupling, single spins ended up to 42° from their starting order and axis, so its changes include that. The spins' common axis was held where it started, and another may be lower in energy.", "With spin–orbit coupling, Ir's spin density can point many ways within each atom, and r²SCAN has no unique form for that. The run with it takes the locally collinear form, which follows the spin's direction at each point. The gap and Ir's spin can depend strongly on that choice, and on the code. The projected form, which is the DFT code's default and takes only the spin along one axis, tends to give narrower gaps, and the multicollinear form wider ones. None is known to be the most accurate.", "The integral of the spin density's size, whatever its direction, is 3.86 μB per formula unit with the coupling and 4.02 without it."]}}